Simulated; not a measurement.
{"formula": "Cu2HgGeSeS3", "space_group": "Cm", "property": "relaxed structure and formation energy", "method": {"name": "r²SCAN", "program": "dft", "known_error": "On compounds other than oxides and halides in our tests, it missed measured formation enthalpies by 0.06 eV per atom and volumes by 1.6% on average. Its competing phases and elements may have used one too. Put on one zero, their energies agreed within 0.13 meV per atom in nine of ten, but about one magnetic run in fifty ended in another state."}, "notes": ["A learned potential took the relaxation's first steps, and DFT finished it. No distortion of lower symmetry was looked for, except any that an order of spins or orbitals brings, so the crystal may be unstable against one.", "The values with spin–orbit coupling rest on a further run, with no atom moved. All the others leave it out.", "The hull is built from a list of measured and predicted phases of these elements, in the same method. Most of those were relaxed by a learned potential and then loosely by DFT, which in a few left the potential's cell as it was.", "In our tests the cohesive energies of 22 transition metals missed by 0.4 eV per atom on average, and a compound carries its elements' errors in proportion.", "A label such as S1 counts that element's sites, in the structure's order.", "The formation energy is relative to fcc Cu, solid Hg, diamond Ge, trigonal Se and orthorhombic S₈.", "Our list of phases has no other structure of this formula, so none was compared.", "r²SCAN puts Cu's and Ag's filled d levels too high, so such a compound's gap is typically 0.6 to 1.1 eV too narrow, and can close."], "caution": "Some of these results are doubtful; see the notes after them.", "values": {"formation_energy_eV_per_atom": -0.355, "energy_above_hull_meV_per_atom": 24, "cohesive_energy_eV_per_atom": 3.3, "band_gap_eV": 0.23, "gap_is_direct": false, "least_direct_gap_eV": 0.24, "density_g_per_cm3": 5.78, "volume_Å3_per_atom": 20.68, "magnetic_order": "none", "formation_energy_with_spin_orbit_eV_per_atom": -0.358, "band_gap_with_spin_orbit_eV": 0.22, "least_direct_gap_with_spin_orbit_eV": 0.23, "dimensions_of_bonding": 3, "is_polar": true, "nearest_neighbours_Å": {"Ge–S": 2.26, "Cu–S": 2.28, "Ge–Se": 2.38, "Hg–S": 2.57}, "neighbours": {"Cu": "3 S (1 at 2.28, 1 at 2.29 and 1 at 2.30 Å) and 1 Se at 2.44 Å [CuS₃Se tetrahedron, angles 102 to 120°]", "Hg": "3 S (1 at 2.57 and 2 at 2.60 Å) and 1 Se at 2.64 Å [HgS₃Se tetrahedron]", "Ge": "3 S at 2.26 Å and 1 Se at 2.38 Å [GeS₃Se tetrahedron, angles 101 to 114°]", "Se": "1 Ge at 2.38 Å, 2 Cu at 2.44 Å and 1 Hg at 2.64 Å", "S1": "1 Ge at 2.26 Å, 2 Cu at 2.28 Å and 1 Hg at 2.57 Å", "S2": "1 Ge at 2.26 Å, 2 Cu at 2.29 and 2.30 Å and 1 Hg at 2.60 Å"}, "shortest_distances_of_other_pairs_Å": {"Cu–Cu": 3.7, "Cu–Hg": 3.75, "Cu–Ge": 3.75, "Hg–Ge": 3.88}, "lowest_mixture_of_other_formulas": [{"formula": "Cu5Ge2S7", "space_group": "C2", "share_of_atoms": 0.7, "formation_energy_eV_per_atom": -0.427, "structure_is_by_analogy": true}, {"formula": "HgSe", "space_group": "P3_221", "share_of_atoms": 0.25, "formation_energy_eV_per_atom": -0.261, "structure_is_from": "the Materials Project"}, {"formula": "GeS2", "space_group": "P2_1/c", "share_of_atoms": 0.037, "formation_energy_eV_per_atom": -0.402, "structure_is_from": "the Materials Project"}, {"formula": "Ge", "share_of_atoms": 0.013}], "energy_above_that_mixture_meV_per_atom": 24}, "structure": {"cell": {"a": 7.894, "b": 7.877, "c": 6.596, "beta": 126.21}, "sites": [["Cu", "4b", 0, 0.2351, 0], ["Hg", "2a", 0.4911, 0, 0.4839], ["Ge", "2a", 0.9815, 0, 0.4806], ["Se", "2a", 0.3548, 0, 0.7649], ["S", "2a", 0.8938, 0, 0.7505], ["S", "4b", 0.3546, 0.2751, 0.2156]], "relaxed_in": "r²SCAN", "before_relaxation": {"source": "a calculated one from the Open Quantum Materials Database", "space_group": "Cm", "cell": {"a": 7.962, "b": 7.958, "c": 6.653, "beta": 126.1}, "sites": [["Cu", "4b", 0, 0.2377, 0], ["Hg", "2a", 0.4972, 0, 0.4855], ["Ge", "2a", 0.9826, 0, 0.4813], ["Se", "2a", 0.3572, 0, 0.7644], ["S", "2a", 0.8992, 0, 0.7574], ["S", "4b", 0.3549, 0.2745, 0.2156]]}}, "notes_on_the_results": {"notes": ["With a gap as narrow as this crystal's, r²SCAN can put the wrong valley lowest, as it does in Ge.", "Through its 1 Se and 3 S, Cu shares corners with 4 Cu (Cu–S/Se–Cu 108 to 119°), 4 Hg and 4 Ge. Through its 1 Se and 3 S, Hg shares corners with 8 Cu and 4 Ge. Through its 1 Se and 3 S, Ge shares corners with 8 Cu and 4 Hg.", "The HgSe in the mixture lies 5 meV per atom below its usual form, which is in space group F-43m (COD 9000047).", "No moments survive from a start with parallel spins.", "The band gap is indirect, from a point near k = (0, 0.07, 0) to Γ. At their nearest, the two edges' k-points lie 0.05 Å⁻¹ apart. The least direct gap lies at Γ. Here k is in the reciprocal axes of the conventional cell.", "Spin–orbit coupling changes the gap by at most a third, and on average narrows the direct gaps by under a third of the least one, so the bands are taken not to be inverted by it."]}, "run_times": {"relaxation_and_ground_state": ["The learned potential PET-MAD, first guess at the structure, which DFT may not use (8 atoms): 9 s on 4 vCPUs (AMD EPYC).", "r²SCAN single point, 6 runs (8 atoms): from 10 s (75 k-points, light settings) to 26 s (245 k-points) on 4 vCPUs (AMD EPYC), summing to 1.7 min.", "r²SCAN relaxation (8 atoms, 120 k-points, 5 steps): 11 s on 16 vCPUs (AMD EPYC).", "r²SCAN single point with band energies (8 atoms, 128 k-points, bands at 227 k-points): 16 s on 16 vCPUs (AMD EPYC).", "r²SCAN single point with band energies, 2 runs (8 atoms, 128 k-points): 16 s (bands at 5 k-points) and 17 s (bands at 14 k-points) on 4 vCPUs (AMD EPYC).", "r²SCAN+SOC single point with band energies, 2 runs (8 atoms, 75 k-points): 14 s (bands at 11 k-points) and 20 s (with a search for the band edges over many further k-points) on 16 vCPUs (AMD EPYC).", "Together these used 26 vCPU-minutes."]}}